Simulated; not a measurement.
{"fragment": "SiCl2I2", "formula": "SiCl2I2", "face": "Ti₅Si₃(0001)", "about": "Part of a network of reactions for the thermal atomic layer deposition of Ti5Si3 on itself. The slab was cut from the crystal at rev-vdW-DF2's lattice (a = 7.444, c = 5.105 Å), and is 7.7 Å thick, with its lowest 53% of atoms held and Si and Ti outermost. In rev-vdW-DF2 it had the lowest surface energy of 13 endings of 3 low-index faces that aren't polar, each in its smallest cell, at chemical potentials midway between those of the film's equilibria with its two neighbouring solids. It's a magnet in rev-vdW-DF2, with up to 0.3 μB on an atom, and the learned potentials that proposed its structures take no spin. In rev-vdW-DF2's tests of this slab with Cl, CO and an adatom, a finer k-mesh than the energies' moved an energy of adsorption by up to 0.005 eV (0.2%), and more held layers by 0.08 eV (3.8%), where the percentages are of those energies' mean size. The moments lie in the slab's held underside, and the calculated crystal has none. They vary by a few μB a cell with the method and the k-mesh, at little cost in energy. r²SCAN+rVV10 would make the clean slab a stronger magnet, and 10 meV an atom lower than without spin, but that state isn't used.", "method": "Plane-wave PAW DFT. rev-vdW-DF2 made the structures and vibrations, from starts that learned potentials proposed, and r²SCAN+rVV10, optB88-vdW and RPBE are single points on those structures. optB88-vdW is close kin to rev-vdW-DF2, so their agreement shows little, and RPBE has no dispersion, so it binds large fragments too weakly. A star marks what is adsorbed. Each fragment is alone in its cell on a clean face, where a film that grows is crowded and rough. Energies are electronic, with no zero-point energy unless they say so. The slab is Ti54Si36, with its lowest 48 atoms held, in a cell of 1.44 nm² by 27.5 Å, with a dipole correction. Its k-mesh is 2×2 shifted for structures and 3×3 shifted for energies, which are extrapolated from a Gaussian smearing of 0.2 eV. Each energy had a search for lower electronic states. rev-vdW-DF2's also tested for a magnet, and the other methods have spin only where it found one. Free molecules and solids were relaxed in rev-vdW-DF2 too, in cells and meshes of their own, and each method has one cutoff for them and the slab. Atoms count as bonded within 1.22 times the sum of their covalent radii plus 0.1 Å, and hollows of different stacking aren't told apart. Wavenumbers are with the slab held still, so by the reduced mass the stretch of a bond to one of its atoms is too low, by up to about half where that atom is much the lighter.", "search": "The learned potential PET-MAD relaxed 112 starts, which were made by bringing the free molecule down onto the face, and as that could put its centre on the slab, 72 more that were docked. It then tried 96 changes to the lowest. Another learned potential relaxed 144 more starts. DFT relaxed 3 of the proposed structures.", "known_errors": ["Against 9 binding energies of H, O and small molecules on Ru, Rh and Ir, derived from measurements, the mean absolute error was 0.33 eV (29% of the mean size) in rev-vdW-DF2, 0.49 (43%) in r²SCAN+rVV10, 0.33 (29%) in optB88-vdW and 0.29 (25%) in RPBE. In rev-vdW-DF2, all of them were too strong. RPBE's error is mostly that of NH₃ and two alkanes, which it binds too weakly or not at all. In rev-vdW-DF2, 7 differences between them of over 0.2 eV (0.61 on average) were 25% off, and 100% had the right sign. So rev-vdW-DF2 missed our pass mark (0.2 eV and 25%, with differences under 50% off and 85% right in sign). Trends between faces are barely tested. No measured case had a halogen, a precursor or a large ligand, or was on Mo or a compound.", "A random 75 early fragments were searched again, about three times as hard and from another seed. In rev-vdW-DF2 that found a state over 0.1 eV lower (3% of a mean formation energy) in 6 of them, by at most 0.8 eV. The larger ones among them had had about 50 to 65 starts on PET-MAD, where later ones have 112."], "first_starts_that_became_something_else_on_PET-MAD": {"SiCl2I* + I*": 47, "SiCl2* + 2 I*": 23, "SiClI* + Cl* + I*": 16, "SiClI2* + Cl*": 6, "others": 6}, "doubts": ["Some of these results are doubtful; see the notes after them."], "notes_on_the_results": {"doubts": ["It has a pose in rev-vdW-DF2 that counts as broken, though its Si–I distance is only 3.16 Å, so whether it stays whole depends on where a bond is taken to end."]}, "run_times": ["a search for a fragment's poses with the learned potential PET-MAD (95 atoms): 1,844 s on 16 vCPUs (AMD EPYC).", "relaxations with a learned potential, and not DFT (95 atoms): 18 s on one shared H100.", "rev-vdW-DF2 relaxation of a slab, 4 runs (90 to 95 atoms): 360 to 1,390 s each on 16 vCPUs (AMD EPYC).", "rev-vdW-DF2 single point on a slab, with a search for lower electronic states, 3 runs (90 atoms): 103 to 3,225 s each on 16 vCPUs (AMD EPYC).", "r²SCAN+rVV10 single point on a slab, with a search for lower electronic states (90 atoms): 168 s on 16 vCPUs (AMD EPYC).", "optB88-vdW single point on a slab, with a search for lower electronic states (90 atoms): 2,312 s on 16 vCPUs (Intel Xeon).", "RPBE single point on a slab, with a search for lower electronic states (90 atoms): 973 s on 16 vCPUs (AMD EPYC)."]}